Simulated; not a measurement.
{"formula": "RbNaS", "space_group": "P4/nmm", "property": "band gap under pressure", "method": {"name": "r²SCAN+rVV10, from cells of slightly less and more volume with the shape and atoms relaxed, at 0 K", "program": "dft", "known_error": "In our tests of r²SCAN on nine mostly stiff crystals without moments, the gap's dE/d ln V was on average 1.0 eV from the measured one and its dE/dP 7 meV per GPa, though a soft crystal's error per GPa can be many times that."}, "notes": ["The remaining notes are on the crystal's structure and ground state.", "The gap in r²SCAN+rVV10 is typically 20 to 30% too narrow, by our tests."], "caution": "The crystal's structure or ground state is in some doubt; see the notes after the results.", "values": {"gap_slope_with_pressure_meV_per_GPa": 154, "gap_slope_with_log_volume_eV": -4.05, "least_direct_gap_slope_with_log_volume_eV": -4.37, "hydrostatic_bulk_modulus_GPa": 26.3}, "structure": {"origin_choice": 2, "cell": {"a": 4.664, "c": 7.508}, "sites": [["Rb", "2c", 0.25, 0.25, 0.3509], ["Na", "2a", 0.75, 0.25, 0], ["S", "2c", 0.25, 0.25, 0.7943]], "relaxed_in": "r²SCAN+rVV10", "starting_structure": "a measured one from the Crystallography Open Database"}, "ground_state": {"method": "r²SCAN+rVV10", "program": "dft", "energy_above_hull_meV_per_atom": 0, "band_gap_eV": 2.97, "magnetic_order": "none"}, "notes_on_the_results": {"notes": ["With 2% less and more volume (steps of 0.02 in ln V), and the shape and atoms relaxed, the pressure changes by +0.55 and −0.50 GPa, which is a bulk modulus of 26.3 GPa. Each 1% of volume changes a by 0.35% and c by 0.30%.", "The r²SCAN+rVV10 gap changes by +82 meV when squeezed and by −80 meV when stretched, so dE/d ln V is −4.05 eV and dE/dP is 154.0 meV per GPa.", "The least direct gap changes by +89 meV when squeezed and by −86 meV when stretched, so its dE/d ln V is −4.37 eV and its dE/dP is 166.4 meV per GPa.", "The remaining notes are on the crystal's structure and ground state.", "Learned potentials relaxed some other structures of this formula and put them higher, and DFT didn't calculate them, so one may still be lower."]}, "run_times": {"this_property": ["r²SCAN+rVV10 relaxation in a fixed cell, 5 runs (6 atoms, 256 k-points): from 8 s (1 step) to 20 s (4 steps) on 4 vCPUs (AMD EPYC), summing to 69 s.", "r²SCAN+rVV10 single point with band energies, 3 runs (6 atoms, 75 k-points): from 5 s (bands at 33 k-points) to 7 s (bands at 24 k-points) on 4 vCPUs (AMD EPYC), summing to 18 s.", "Together these used 5.8 vCPU-minutes."]}}